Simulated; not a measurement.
{"formula": "Ba3ZnNb2O9", "space_group": "P-3m1", "property": "phonon spectrum", "method": {"name": "harmonic phonons by finite displacements in r²SCAN", "program": "The DFT code for the forces and phonopy 4.13 for the interpolation, with our own scripts for the force constants and sums", "known_error": "In our tests of r²SCAN on insulators without moments, the highest optical frequency at Γ, without any longitudinal shift, was typically 1.3% from the measured one (91 crystals) and the entropy at 298 K 1.2% (62), with nine in ten within about 6 and 4%, but one soft polar mode was 30% too low."}, "notes": ["The force constants are from frozen waves at 4 distinct wavevectors, on a superlattice that is at least 11 Å across.", "The LO–TO splitting is from Born charges and ε∞ found by perturbation theory with r²SCAN.", "The optical frequencies at Γ are without the shift of the longitudinal modes.", "The sums over the modes are given whether or not the crystal survives to each temperature, and leave out anharmonicity and thermal expansion.", "An instability between the calculated wavevectors could be missed, as could a weak one to a uniform strain.", "The Debye temperature is that of a Debye spectrum with the same mean frequency, and can lie far from the usual one, which rests on the sound waves.", "The dispersion's lines are in the reciprocal axes of the conventional cell, and run from Γ up to the wave that doubles the primitive cell. A point with * is interpolated, which is least sure for the lowest branches, and can make a real mode imaginary. At ζ = 0 the longitudinal modes have their shift for that direction.", "The remaining notes are on the crystal's structure and ground state.", "In a wide-gap oxide of Ti, V, Nb, Ta, Mo or W, the gap in r²SCAN is typically 0 to 15% below the measured edge of absorption, by our tests."], "values": {"has_imaginary_modes": false, "highest_frequency_cm-1": 800, "optical_frequencies_at_gamma_cm-1": [96, 99, 99, 102, 109, 109, 133, 133, 135, 137, 137, 157, 157, 166, 166, 171, 175, 175, 210, 210, 252, 255, 255, 267, 288, 288, 297, 374, 374, 400, 400, 422, 427, 484, 484, 526, 526, 543, 594, 594, 785, 785], "highest_longitudinal_frequency_at_gamma_cm-1": 787, "frequencies_at_zone_boundary_cm-1": {"A": [56, 56, 73, 73, 94, 117, 117, 117, 117, 118, 118, 120, 137, 137, 149, 149, 157, 163, 197, 197, 198, 198, 209, 243, 273, 290, 290, 294, 294, 347, 347, 406, 408, 408, 426, 446, 468, 468, 535, 535, 596, 596, 705, 762, 800], "M": [80, 82, 82, 92, 93, 94, 95, 97, 109, 129, 143, 145, 151, 167, 171, 183, 193, 196, 205, 206, 221, 227, 250, 255, 264, 287, 313, 325, 338, 347, 356, 370, 378, 428, 435, 446, 456, 481, 488, 542, 592, 607, 739, 760, 769], "L": [85, 88, 89, 91, 95, 98, 98, 102, 120, 126, 139, 150, 167, 171, 172, 173, 174, 204, 208, 213, 217, 229, 236, 255, 265, 287, 294, 317, 334, 334, 361, 369, 378, 430, 432, 436, 461, 472, 520, 527, 594, 620, 711, 766, 772]}, "dispersion_cm-1": {"(ζ, 0, 0)": {"ζ = 0": [0, 0, 0, 96, 99, 99, 102, 109, 109, 133, 135, 136, 137, 157, 157, 165, 166, 166, 171, 175, 198, 210, 249, 252, 255, 267, 288, 288, 297, 374, 374, 400, 400, 421, 422, 427, 484, 519, 526, 526, 543, 594, 714, 785, 785], "ζ = 1/4*": [51, 51, 89, 92, 95, 97, 100, 107, 107, 137, 138, 145, 148, 151, 160, 176, 177, 183, 185, 203, 208, 213, 247, 257, 266, 271, 276, 309, 321, 360, 367, 392, 392, 426, 429, 435, 470, 495, 504, 533, 581, 594, 725, 775, 778], "ζ = 1/2": [80, 82, 82, 92, 93, 94, 95, 97, 109, 129, 143, 145, 151, 167, 171, 183, 193, 196, 205, 206, 221, 227, 250, 255, 264, 287, 313, 325, 338, 347, 356, 370, 378, 428, 435, 446, 456, 481, 488, 542, 592, 607, 739, 760, 769]}, "(ζ, ζ, 0)": {"ζ = 0": [0, 0, 0, 96, 99, 99, 102, 109, 109, 133, 135, 136, 137, 157, 157, 165, 166, 166, 171, 175, 198, 210, 249, 252, 255, 267, 288, 288, 297, 374, 374, 400, 400, 421, 422, 427, 484, 519, 526, 526, 543, 594, 714, 785, 785], "ζ = 1/3*": [82, 84, 84, 86, 92, 92, 98, 107, 107, 129, 133, 133, 173, 173, 175, 191, 191, 206, 207, 213, 213, 251, 260, 260, 266, 301, 318, 318, 331, 331, 358, 368, 368, 434, 434, 446, 459, 484, 484, 558, 558, 614, 748, 761, 761], "ζ = 1/2": [80, 82, 82, 92, 93, 94, 95, 97, 109, 129, 143, 145, 151, 167, 171, 183, 193, 196, 205, 206, 221, 227, 250, 255, 264, 287, 313, 325, 338, 347, 356, 370, 378, 428, 435, 446, 456, 481, 488, 542, 592, 607, 739, 760, 769]}, "(0, 0, ζ)": {"ζ = 0": [0, 0, 0, 97, 99, 99, 102, 109, 109, 133, 133, 137, 137, 139, 157, 166, 166, 171, 175, 175, 210, 210, 228, 252, 255, 255, 267, 288, 288, 374, 374, 400, 400, 418, 427, 432, 484, 484, 526, 526, 594, 594, 697, 785, 787], "ζ = 1/4*": [34, 34, 72, 88, 88, 99, 111, 114, 114, 133, 135, 135, 136, 136, 138, 146, 146, 188, 188, 194, 206, 206, 207, 248, 269, 269, 271, 294, 294, 361, 361, 405, 405, 413, 423, 442, 475, 475, 531, 531, 595, 595, 701, 771, 797], "ζ = 1/2": [56, 56, 73, 73, 94, 117, 117, 117, 117, 118, 118, 120, 137, 137, 149, 149, 157, 163, 197, 197, 198, 198, 209, 243, 273, 290, 290, 294, 294, 347, 347, 406, 408, 408, 426, 446, 468, 468, 535, 535, 596, 596, 705, 762, 800]}}, "density_of_states": {"bin_width_cm-1": 50, "percent_of_modes": [0, 13, 14, 13, 11, 8, 7, 6, 7, 5, 3, 4, 1, 0, 2, 4, 0]}, "mean_frequency_cm-1": 296, "mean_frequency_by_element_cm-1": {"Ba": 107, "Zn": 156, "Nb": 254, "O": 383}, "debye_temperature_of_the_mean_frequency_K": 567, "widest_gap_cm-1": 76, "branch_groups": [{"branches": 36, "range_cm-1": [0, 446], "kinetic_energy_percent": {"O": 52, "Ba": 25, "Nb": 15}}, {"branches": 6, "range_cm-1": [456, 621], "kinetic_energy_percent": {"O": 93}}, {"branches": 1, "range_cm-1": [697, 748], "kinetic_energy_percent": {"O": 91}}, {"branches": 2, "range_cm-1": [756, 800], "kinetic_energy_percent": {"O": 97}}], "zero_point_energy_meV_per_atom": 55.0, "vibrational_free_energy_meV_per_atom": {"50 K": 55, "100 K": 53, "200 K": 40, "298 K": 20, "600 K": -82, "1000 K": -274}, "vibrational_entropy_J_per_K_mol_atoms": {"50 K": 1.8, "100 K": 6.8, "200 K": 16.4, "298 K": 24.0, "600 K": 39.6, "1000 K": 51.9}, "isochoric_heat_capacity_J_per_K_mol_atoms": {"50 K": 4.3, "100 K": 10.4, "200 K": 17.3, "298 K": 20.5, "600 K": 23.6, "1000 K": 24.4}, "isochoric_specific_heat_at_298_K_J_per_g_K": 0.381, "mean_on_site_force_constant_N_per_m": {"Ba": 110, "Zn": 106, "Nb": 464, "O": 170}, "rms_displacement_along_one_axis_at_298_K_Å": {"Ba": 0.079, "Zn": 0.08, "Nb": 0.058, "O": 0.086}, "rms_displacement_along_one_axis_at_0_K_Å": {"Ba": 0.036, "Zn": 0.043, "Nb": 0.031, "O": 0.059}, "rms_displacement_by_axis_at_298_K_Å": {"Ba": {"c": 0.078, "perpendicular to c": 0.079}, "Zn": {"c": 0.08, "perpendicular to c": 0.08}, "Nb": {"c": 0.055, "perpendicular to c": 0.059}, "O": {"c": 0.086, "perpendicular to c": 0.086}}}, "measured": ["Measured: highest zone-centre phonon 783.7 cm⁻¹ (powder, 295 K, Raman)."], "structure": {"cell": {"a": 5.789, "c": 7.11}, "sites": [["Ba", "1a", 0, 0, 0], ["Ba", "2d", "1/3", "2/3", 0.3352], ["Zn", "1b", 0, 0, 0.5], ["Nb", "2d", "1/3", "2/3", 0.8227], ["O", "3e", 0.5, 0, 0], ["O", "6i", 0.1722, 0.8278, 0.6757]], "relaxed_in": "r²SCAN", "starting_structure": "a calculated one from the Materials Project"}, "ground_state": {"method": "r²SCAN", "program": "dft", "energy_above_hull_meV_per_atom": 0, "magnetic_order": "none"}, "notes_on_the_results": {"notes": ["The zone's boundary is listed only where a wave doubles the cell. The softest mode there has 60% of its kinetic energy on Ba, 26% on Nb and 14% on O, and moves the atoms mostly perpendicular to c. Ba moves furthest."]}, "run_times": {"this_property": ["r²SCAN single point (15 atoms, 144 k-points): 11 s on 4 vCPUs (AMD EPYC).", "r²SCAN single point, 52 runs: from 9 s (15 atoms, 144 k-points) to 52 s (30 atoms, 72 k-points) on 16 vCPUs, summing to 18 min.", "r²SCAN DFPT permittivity and Born charges with their ground state (15 atoms, 4×4×4 k-mesh, further k-points of its own for the field's response): 10 s on 16 vCPUs (AMD EPYC).", "phonopy, phonon spectrum and thermal properties from given force constants (15 atoms): 6 s on 4 vCPUs (Intel Xeon).", "phonopy, phonon density of states from given force constants (15 atoms): 4 s on 4 vCPUs (Intel Xeon).", "phonopy, phonon dispersion from given force constants (15 atoms): 2 s on 4 vCPUs (Intel Xeon).", "Together these used 4.8 vCPU-hours."]}}